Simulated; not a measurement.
{"formula": "Ag2CdGeS4", "space_group": "Pmn2_1", "property": "core-level shift in X-ray photoemission", "of": {"line": "Ge 3d", "reference": "germanium, in space group 227"}, "method": {"name": "r²SCAN without spin–orbit coupling, with a core electron taken out of one atom in a supercell of 32 atoms, and the valence electrons relaxed (ΔSCF). Our own script subtracts the reference crystal's result", "program": "VASP 6.6.1, with our DFT code and pydefect 0.10.1 for a charged supercell's images", "known_error": "In our tests on 31 lines of mostly covalent crystals with a gap and no oxygen or halogen, it missed the measured shifts by 0.3 eV on average, usually too high, and by about 0.9 in diamond, AlN and ZnS, while in ionic oxides most shifts were about 1 eV too high."}, "notes": ["The hole leaves the supercell charged. The screening part includes a correction of +0.37 eV for its periodic images, with the electrons' permittivity of 6.0 to 6.5 that our DFT code gives in r²SCAN.", "Counted from the valence band's top, as the known error's measurements of such crystals are too, a shift tells as much of that top as of the atom's charge. Counted from the Fermi level, as most spectra are, the line would lie higher by up to that top's real distance from the conduction band. The top is r²SCAN's, whose error differs between kinds of state, so a small shift between two crystals with unlike tops may be the functional's.", "The reference is counted from its valence band's top, so the shift is higher than it would be from its Fermi level, by up to its gap. The reference's hole is corrected for its periodic images, and that is subtracted with it.", "A positive shift is a higher binding energy than the reference's. The initial-state part is from the level's depth in the ground state, and the screening part is positive where the hole is screened less well than in the reference. Satellites, vibrations and surfaces are left out.", "The level's depth is from the crystal's own cell, and the screening part from two runs of the supercell with the same settings, with the hole and without. There the hole's atom is a species of its own, and the others may have softer PAW files.", "The reference was calculated at its measured structure.", "The remaining notes are on the crystal's structure and ground state.", "r²SCAN puts Cu's and Ag's filled d levels too high, so such a compound's gap is typically 0.6 to 1.1 eV too narrow, and can close."], "structure": {"cell": {"a": 7.79, "b": 7.096, "c": 6.656}, "sites": [["Ag", "4b", 0.242, 0.1725, 0], ["Cd", "2a", 0, 0.3583, 0.4812], ["Ge", "2a", 0, 0.6734, 0.9847], ["S", "2a", 0, 0.3809, 0.8657], ["S", "2a", 0, 0.68, 0.319], ["S", "4b", 0.2317, 0.8308, 0.8778]], "relaxed_in": "r²SCAN", "starting_structure": "a calculated one from the Materials Project"}, "values": {"binding_energy_from_the_valence_band_top_eV": 30.14, "binding_energy_shift_eV": 0.78, "initial_state_part_eV": 0.45, "screening_part_eV": 0.33, "counted_from": "the valence band's top", "reference_counted_from": "the valence band's top"}, "ground_state": {"method": "r²SCAN", "program": "our DFT code", "energy_above_hull_meV_per_atom": 0, "magnetic_order": "none"}, "run_times": {"this_property": ["Our DFT code, r²SCAN DFPT permittivity and Born charges with their ground state (16 atoms, 96 k-points, further k-points of its own for the field's response): 1.7 min on 16 vCPUs (AMD EPYC).", "Our DFT code, r²SCAN DFPT permittivity and Born charges with their ground state (2 atoms, 9×9×9 k-mesh, 9×9×9 k-mesh for the density and further k-points of its own for the field's response): 6 s on 4 vCPUs (AMD EPYC).", "pydefect, image-charge correction, 2 runs: 1 to 3 s each on 4 vCPUs.", "Its runs, timed or not, include those on its reference."]}}